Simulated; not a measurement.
{"formula": "La2Zn2Ge3", "space_group": "Cmcm", "property": "electric field gradients and quadrupole couplings", "method": {"name": "r²SCAN", "program": "dft", "known_error": "In our tests on 74 crystals, 83 quadrupole couplings of various elements lay typically 10% from the measured ones, and within 25% four times in five, though small ones can be far off."}, "notes": ["The gradients are for atoms at rest. Vzz is the tensor's principal value of largest size. A coupling is the size of eQVzz/h, for the isotope's tabulated quadrupole moment Q (Stone, IAEA, INDC(NDS)-0833, 2021). A site's number counts its element's sites in the structure's order."], "caution": "Some of these results are doubtful; see the notes after them.", "values": {"sites": {"La1": {"Vzz_1e21_V_per_m2": -5.38, "asymmetry": 0.51, "Vzz_axis": "along c", "isotope": "139La", "quadrupole_coupling_size_MHz": 26.8, "highest_NQR_line_MHz": 5.59}, "La2": {"Vzz_1e21_V_per_m2": -5.58, "asymmetry": 0.78, "Vzz_axis": "along a", "isotope": "139La", "quadrupole_coupling_size_MHz": 27.8, "highest_NQR_line_MHz": 5.57}, "Zn": {"Vzz_1e21_V_per_m2": 2.74, "asymmetry": 0.89, "isotope": "67Zn", "quadrupole_coupling_size_MHz": 8.07, "highest_NQR_line_MHz": 2.18}, "Ge1": {"Vzz_1e21_V_per_m2": -5.15, "asymmetry": 0.1, "isotope": "73Ge", "quadrupole_coupling_size_MHz": 24.4, "highest_NQR_line_MHz": 4.07}, "Ge2": {"Vzz_1e21_V_per_m2": -11.6, "asymmetry": 0.2, "isotope": "73Ge", "quadrupole_coupling_size_MHz": 54.9, "highest_NQR_line_MHz": 9.12}}}, "structure": {"cell": {"a": 4.452, "b": 19.565, "c": 7.006}, "sites": [["La", "4c", 0, 0.046, 0.25], ["La", "4c", 0, 0.8383, 0.25], ["Zn", "8f", 0, 0.3178, 0.5641], ["Ge", "4c", 0, 0.2145, 0.25], ["Ge", "8f", 0, 0.4368, 0.0701]], "relaxed_in": "r²SCAN", "starting_structure": "a calculated one from the Alexandria database"}, "ground_state": {"method": "r²SCAN", "program": "dft", "energy_above_hull_meV_per_atom": 85, "magnetic_order": "none"}, "notes_on_the_results": {"notes": ["At Zn, Ge1 and Ge2, a coarser mesh of k-points may change the gradient by up to a quarter, or by 0.04 × 10²¹ V/m² where it is small.", "Where the asymmetry is near 1, Vzz's sign and axis say little."]}, "run_times": {"this_property": ["r²SCAN single point with electric field gradients, 2 runs (14 atoms): 17 s (320 k-points) and 37 s (756 k-points) on 16 vCPUs (Intel Xeon)."]}}